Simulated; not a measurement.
{"property": "hyperfine couplings of a paramagnetic defect, as ESR and ENDOR would see them", "host": "monoclinic ZrO₂", "formula": "ZrO2", "defect": "Al on a site of Zr next to Si on a site of Zr", "symbol": "Al_Zr–Si_Zr", "charge": 0, "spin_S": "1/2", "method": "Every coupling is calculated by DFT, and not measured, in the plane-wave PAW program VASP 6.6.1 (a patched build), with the tensors as in Szász, Hornos, Marsman and Gali (Phys. Rev. B 88, 075202). Each is under its method's name: the screened hybrid HSE06; DD-PBE0, an unscreened hybrid with a share of 1/ε∞ = 0.206 of exact exchange (with ε∞ from r²SCAN in our DFT code); the meta-GGA r²SCAN; or the GGA PBEsol. With less exact exchange a trapped carrier tends to spread further. The cell has 144 sites, on r²SCAN's lattice from our DFT code, with the Γ point alone, a cutoff of 400 eV and the PAW files Al_GW, O, Si_GW and Zr_sv_GW. The starting structure and the spin came from an earlier search over sites, shapes and spins, in r²SCAN and HSE06 in our DFT code. HSE06 relaxed it at that spin, aiming at forces under 0.05 eV/Å. Each method was then made self-consistent at that one structure and spin, from HSE06's orbitals. The contact term includes VASP's perturbative term for the core's polarisation at O, which VASP finds with a GGA's potential in every method. It leaves out the frozen core's polarisation at Al, Si and Zr. The calculation is scalar-relativistic, with no spin–orbit coupling, and so has no g shift and no orbital term. It has no vibrations either. Nuclear spins, moments and abundances are from EasySpin's table, after Stone (IAEA INDC(NDS)-0658 and 0650).", "lab_check": "For nuclei other than transition-metal guests' own, the method passed its check against 73 measured couplings of 45 centres: HSE06's median error in a coupling's size was 7%, with 65 within 30%. DD-PBE0's was 7%, r²SCAN's 10% and PBEsol's 19%. HSE06's median error in 16 measured quadrupole couplings' sizes was 8%, and 58 of 71 centres had the point group of their source's model. Signs weren't checked, and many of the measured values were read from abstracts or from others' tables. Another 8 measured centres have no finished calculation.", "known_error": "In tests in HSE06 on a few centres, the largest coupling of the atom with the most spin changed by up to 7% in a cell twice as large (5 centres, in SiC, AlN, Si₃N₄ and HfO₂), by up to 3% with a higher cutoff and finer grids (9 centres), and by under 1% when relaxed further (10). In the first two of those tests, weaker couplings changed by up to 11% and 6%. All of those were at the Γ point. For five more centres in smaller cells of InGaZnO₄, In₂O₃ and ZnO, three of them at a mean-value point, the higher cutoff and finer grids changed none by over 4%. In narrower gaps the spin reaches further, and the errors are larger: for Se⁺ in Si, in PBEsol, 512 sites on a mesh changed the nearest Si's coupling by about 20%, and a weaker one by over a factor of two. Each PAW file was tested on a few small radicals or free ions, against all-electron X2C in PySCF in the same functional, with the coupling's operator by our own code. Each isotope below has VASP's error in a for the worst test with s-like spin, and for the worst with pure p or d spin, whose a comes from polarisation alone, where there was such a test. Those errors are percentages of the all-electron HSE06 value, and a positive one lies on the side away from zero. With p or d spin, much of r²SCAN's and PBEsol's difference from HSE06 in a is this error in the core's treatment, so b and the atoms' spins compare the functionals more fairly. The field gradients weren't tested in that way. Quadrupole couplings of B, Zn, Ga, Ge and In may be somewhat off. Searching 61 defects again, with three times the random moves, found a lower state at 7 of their 183 stable charges (4%).", "definitions": "Couplings are for H = S·A·I, with the state's whole spin S, and include the sign of the isotope's magnetic moment. The isotropic part a is the contact term. The axial part b is half of the dipolar principal value of largest size, so an axial tensor has a + 2b along its axis and a − b across it. At g = 2, 28.0 MHz splits a line by 1 mT. Vzz is the electric field gradient's principal value of largest size, and η is |Vxx − Vyy|/|Vzz|. In the methods other than HSE06, b and Vzz are from the principal values whose axes lie nearest to HSE06's. An atom's spin is the net spin, in electrons, of all the space that is nearer to it than to any other atom, so a vacancy's is shared among its neighbours. The parts by angular momentum are those within its PAW sphere, which misses much of a diffuse orbital and can take in some of a neighbour's. Places are in Å from the defect's middle. They and the axes are in the Cartesian frame of the primitive cell below. A small v is a vacancy.", "notes": ["The search met a lower state, at this charge or another, in which the host had rearranged further or another defect had formed. That state wasn't taken as a start.", "The quadrupole coupling of Al may be somewhat too small, through its PAW file.", "A small a of Zr is rough, and wasn't used in finding the point group. The couplings were calculated with VASP's fine grid doubled. "], "structure_in_HSE06": {"in_words": "One Al lies 0.33 Å from a 7-fold site of Zr, with 6 O at 1.87 to 2.02 Å. One Si lies 0.77 Å from a 7-fold site of Zr, with 4 O at 1.64 to 1.66 Å. Those two atoms are 3.25 Å apart.", "atoms_as_element_x_y_z_spin": ["Al 0.42 0.93 -1.27 0.00", "Si -0.42 -0.93 1.27 -0.01", "O -1.10 0.10 2.34 0.00", "O -0.64 -0.46 -0.29 0.02", "O -1.41 -2.25 1.27 0.00", "O 1.22 -0.69 1.41 0.37", "O -1.15 1.94 -1.38 0.00", "O -0.27 0.12 -2.87 0.00", "O 1.22 1.89 0.27 0.00", "O 1.91 -0.30 -1.75 0.00", "O 1.53 2.29 -2.25 0.00", "Zr -2.38 -1.82 -0.65 0.00", "O 1.31 -0.25 3.48 0.57", "O 1.30 -3.13 0.30 0.00"]}, "spin_on_all_atoms_by_element": {"HSE06": {"Al": 0.0, "O": 1.03, "Si": -0.01, "Zr": -0.02}, "DD-PBE0": {"Al": 0.0, "O": 1.02, "Si": -0.01, "Zr": -0.02}, "r²SCAN": {"Al": 0.0, "O": 1.02, "Si": -0.01, "Zr": -0.02}, "PBEsol": {"Al": 0.0, "O": 1.01, "Si": 0.0, "Zr": -0.01}}, "isotopes": {"²⁹Si": {"I": "1/2", "γ/2π_MHz/T": -8.465, "natural_abundance_percent": 4.6832, "tests_on_radicals": {"with s-like spin": {"all_electron_a_in_HSE06_MHz": -416, "VASP's_error_percent": {"HSE06": 1, "r²SCAN": -5, "PBEsol": 2}}, "with pure p spin": {"all_electron_a_in_HSE06_MHz": -145, "VASP's_error_percent": {"HSE06": 3, "r²SCAN": -15, "PBEsol": 8}}, "VASP's_error_in_b_in_HSE06_percent": -1}}, "²⁷Al": {"I": "5/2", "γ/2π_MHz/T": 11.103, "Q_barn": 0.1466, "natural_abundance_percent": 100.0, "tests_on_radicals": {"with s-like spin": {"all_electron_a_in_HSE06_MHz": 640, "VASP's_error_percent": {"HSE06": -1, "r²SCAN": -5, "PBEsol": 0}}, "with pure p spin": {"all_electron_a_in_HSE06_MHz": -118, "VASP's_error_percent": {"HSE06": 4, "r²SCAN": 11, "PBEsol": -4}}, "VASP's_error_in_b_in_HSE06_percent": 0}}, "¹⁷O": {"I": "5/2", "γ/2π_MHz/T": -5.774, "Q_barn": -0.0256, "natural_abundance_percent": 0.038, "tests_on_radicals": {"with s-like spin": {"all_electron_a_in_HSE06_MHz": -275, "VASP's_error_percent": {"HSE06": 3, "r²SCAN": 15, "PBEsol": 6}}, "with pure p spin": {"all_electron_a_in_HSE06_MHz": -58.8, "VASP's_error_percent": {"HSE06": 5, "r²SCAN": 69, "PBEsol": 19}}, "VASP's_error_in_b_in_HSE06_percent": 2}}, "⁹¹Zr": {"I": "5/2", "γ/2π_MHz/T": -3.975, "Q_barn": -0.176, "natural_abundance_percent": 11.22, "tests_on_radicals": {"with pure d spin": {"all_electron_a_in_HSE06_MHz": 241, "VASP's_error_percent": {"HSE06": 16, "r²SCAN": 58}}, "with s-like spin": {"all_electron_a_in_HSE06_MHz": -255, "VASP's_error_percent": {"HSE06": -12, "r²SCAN": -9, "PBEsol": -10}}, "VASP's_error_in_b_in_HSE06_percent": 0}}}, "about_the_shells": "No symmetry was imposed on the runs. The approximate point group has those of the crystal's operations that keep the nearby atoms within 0.07 Å (0.2 Å in a flexible network, if its bonds match), and the main spins and their couplings within 15%, in HSE06 or on a mesh if one was run. Spins and tensors are averaged over it, since the supercell and its k-point often have less symmetry than the defect. Where they split like nuclei by more than that, the group found is too low. A shell is the nuclei of one element that lie about as far from the defect's middle and whose principal values match within about 5% of the largest, by symmetry or by chance. Its values are their mean, and its place, neighbours and axis are those of one of them. Only the defect's own atoms, those with the most spin and the most strongly coupled are given, and none that lies nearly as close to the defect's image in the next cell. The values are for one frozen structure, whose spin can be gathered on fewer atoms than ESR finds. A real centre that hops or tunnels between like distortions shows their average, and one on another of the host's sites may differ.", "approximate_point_group": "C1", "shells": [{"nucleus": "²⁹Si", "count": 1, "role": "the defect's own", "place_Å": "-0.42 -0.93 1.27", "from_the_nearest_atom_with_the_most_spin_Å": 2.89, "neighbours": "4 O at 1.64 to 1.66 Å", "spin_on_each_atom": {"HSE06": -0.005, "DD-PBE0": -0.005, "r²SCAN": -0.005, "PBEsol": -0.003}, "spin_in_its_sphere_in_HSE06": {"s": -0.002, "p": -0.004, "d": 0.001}, "isotropic_a_MHz": {"HSE06": 18.6, "DD-PBE0": 18.1, "r²SCAN": 19.8, "PBEsol": 16.7}, "axial_b_MHz": {"HSE06": -0.62, "DD-PBE0": -0.63, "r²SCAN": -0.56, "PBEsol": -0.61}, "principal_values_in_HSE06_MHz": [19.6, 18.8, 17.3], "axis_of_b_in_HSE06": "0.88 0.35 0.33"}, {"nucleus": "²⁷Al", "count": 1, "role": "the defect's own", "place_Å": "0.42 0.93 -1.27", "from_the_nearest_atom_with_the_most_spin_Å": 4.98, "neighbours": "6 O at 1.87 to 2.02 Å", "spin_on_each_atom": {"HSE06": 0.0, "DD-PBE0": 0.0, "r²SCAN": 0.0, "PBEsol": 0.0}, "isotropic_a_MHz": {"HSE06": 0.04, "DD-PBE0": 0.09, "r²SCAN": 0.12, "PBEsol": 0.34}, "axial_b_MHz": {"HSE06": 0.31, "DD-PBE0": 0.31, "r²SCAN": 0.31, "PBEsol": 0.31}, "principal_values_in_HSE06_MHz": [0.66, -0.28, -0.26], "axis_of_b_in_HSE06": "0.24 -0.50 0.83", "quadrupole_coupling_eQVzz/h_MHz": {"HSE06": 5.86, "DD-PBE0": 5.84, "r²SCAN": 5.6, "PBEsol": 5.69}, "η_in_HSE06": 0.41}, {"nucleus": "¹⁷O", "count": 1, "role": "the one with the most spin in HSE06", "place_Å": "1.31 -0.25 3.48", "neighbours": "1 O at 2.12 Å and 3 Zr at 2.16 to 2.22 Å", "spin_on_each_atom": {"HSE06": 0.571, "DD-PBE0": 0.559, "r²SCAN": 0.538, "PBEsol": 0.487}, "spin_in_its_sphere_in_HSE06": {"s": 0.014, "p": 0.488}, "isotropic_a_MHz": {"HSE06": -83.6, "DD-PBE0": -77.9, "r²SCAN": -107, "PBEsol": -56.4}, "core's_part_of_a_in_HSE06_MHz": 79.3, "axial_b_MHz": {"HSE06": -91.8, "DD-PBE0": -89.9, "r²SCAN": -86.7, "PBEsol": -76.3}, "principal_values_in_HSE06_MHz": [-267, 8.79, 7.62], "axis_of_b_in_HSE06": "0.19 0.36 0.91", "quadrupole_coupling_eQVzz/h_MHz": {"HSE06": -8.23, "DD-PBE0": -7.98, "r²SCAN": -7.43, "PBEsol": -6.3}, "η_in_HSE06": 0.1}, {"nucleus": "¹⁷O", "count": 1, "place_Å": "1.22 -0.69 1.41", "from_the_nearest_atom_with_the_most_spin_Å": 2.12, "neighbours": "1 Si at 1.66 Å and 2 Zr at 2.21 to 2.78 Å", "spin_on_each_atom": {"HSE06": 0.374, "DD-PBE0": 0.377, "r²SCAN": 0.374, "PBEsol": 0.369}, "spin_in_its_sphere_in_HSE06": {"s": 0.011, "p": 0.323}, "isotropic_a_MHz": {"HSE06": -73.5, "DD-PBE0": -69.2, "r²SCAN": -87.4, "PBEsol": -52.6}, "core's_part_of_a_in_HSE06_MHz": 53.1, "axial_b_MHz": {"HSE06": -62.6, "DD-PBE0": -62.7, "r²SCAN": -62.1, "PBEsol": -58.9}, "principal_values_in_HSE06_MHz": [-199, -11.7, -10.3], "axis_of_b_in_HSE06": "0.06 0.04 1.00", "quadrupole_coupling_eQVzz/h_MHz": {"HSE06": 5.72, "DD-PBE0": 5.7, "r²SCAN": 5.54, "PBEsol": 5.31}, "η_in_HSE06": 0.43}, {"nucleus": "¹⁷O", "count": 1, "place_Å": "0.74 -0.29 5.93", "from_the_nearest_atom_with_the_most_spin_Å": 2.51, "neighbours": "4 Zr at 2.14 to 2.36 Å", "spin_on_each_atom": {"HSE06": 0.035, "DD-PBE0": 0.037, "r²SCAN": 0.043, "PBEsol": 0.05}, "spin_in_its_sphere_in_HSE06": {"s": 0.002, "p": 0.031}, "isotropic_a_MHz": {"HSE06": -12.9, "DD-PBE0": -12.5, "r²SCAN": -15.1, "PBEsol": -11.3}, "core's_part_of_a_in_HSE06_MHz": 5.04, "axial_b_MHz": {"HSE06": -6.32, "DD-PBE0": -6.5, "r²SCAN": -7.43, "PBEsol": -8.05}, "principal_values_in_HSE06_MHz": [-25.5, -6.62, -6.49], "axis_of_b_in_HSE06": "-0.37 -0.15 0.92", "quadrupole_coupling_eQVzz/h_MHz": {"HSE06": -0.83, "DD-PBE0": -0.84, "r²SCAN": -0.88, "PBEsol": -0.89}, "η_in_HSE06": 0.28}, {"nucleus": "⁹¹Zr", "count": 1, "place_Å": "2.25 1.16 2.06", "from_the_nearest_atom_with_the_most_spin_Å": 2.22, "neighbours": "7 O at 2.07 to 2.22 Å", "spin_on_each_atom": {"HSE06": -0.013, "DD-PBE0": -0.012, "r²SCAN": -0.011, "PBEsol": -0.009}, "spin_in_its_sphere_in_HSE06": {"s": -0.002, "p": -0.001, "d": -0.008}, "isotropic_a_MHz": {"HSE06": 11.4, "DD-PBE0": 10.4, "r²SCAN": 10.1, "PBEsol": 8.59}, "axial_b_MHz": {"HSE06": 0.71, "DD-PBE0": 0.66, "r²SCAN": 0.68, "PBEsol": 0.47}, "principal_values_in_HSE06_MHz": [12.9, 11.0, 10.5], "axis_of_b_in_HSE06": "0.58 0.75 -0.30", "quadrupole_coupling_eQVzz/h_MHz": {"HSE06": -46.3, "DD-PBE0": -46.4, "r²SCAN": -46.5, "PBEsol": -46.1}, "η_in_HSE06": 0.33}, {"nucleus": "¹⁷O", "count": 1, "place_Å": "-0.64 -0.46 -0.29", "from_the_nearest_atom_with_the_most_spin_Å": 4.25, "neighbours": "1 Si at 1.64 Å, 1 Al at 2.00 Å and 1 Zr at 2.23 Å", "spin_on_each_atom": {"HSE06": 0.021, "DD-PBE0": 0.023, "r²SCAN": 0.028, "PBEsol": 0.036}, "spin_in_its_sphere_in_HSE06": {"s": 0.001, "p": 0.019}, "isotropic_a_MHz": {"HSE06": -3.29, "DD-PBE0": -3.24, "r²SCAN": -4.93, "PBEsol": -3.05}, "core's_part_of_a_in_HSE06_MHz": 3.15, "axial_b_MHz": {"HSE06": -3.93, "DD-PBE0": -4.18, "r²SCAN": -5.09, "PBEsol": -5.99}, "principal_values_in_HSE06_MHz": [-11.1, 0.69, 0.58], "axis_of_b_in_HSE06": "0.87 -0.23 0.44", "quadrupole_coupling_eQVzz/h_MHz": {"HSE06": 2.94, "DD-PBE0": 2.91, "r²SCAN": 2.69, "PBEsol": 2.65}, "η_in_HSE06": 0.56}, {"nucleus": "⁹¹Zr", "count": 1, "place_Å": "1.89 -1.95 4.70", "from_the_nearest_atom_with_the_most_spin_Å": 2.16, "neighbours": "7 O at 2.04 to 2.36 Å", "spin_on_each_atom": {"HSE06": -0.005, "DD-PBE0": -0.004, "r²SCAN": -0.005, "PBEsol": -0.003}, "spin_in_its_sphere_in_HSE06": {"s": -0.002, "d": -0.004}, "isotropic_a_MHz": {"HSE06": 8.29, "DD-PBE0": 7.88, "r²SCAN": 8.17, "PBEsol": 7.1}, "axial_b_MHz": {"HSE06": -0.45, "DD-PBE0": -0.45, "r²SCAN": -0.42, "PBEsol": -0.37}, "principal_values_in_HSE06_MHz": [9.09, 8.38, 7.39], "axis_of_b_in_HSE06": "-0.21 0.98 -0.07", "quadrupole_coupling_eQVzz/h_MHz": {"HSE06": 30.2, "DD-PBE0": 29.9, "r²SCAN": 28.8, "PBEsol": 28.1}, "η_in_HSE06": 0.79}], "agreement_between_methods": {"about": "Each is against HSE06. The overlap is 1 − Σ|s − s′|/Σ(|s| + |s′|) over all atoms, and is 1 where their spins are the same. The counts and the mean are over the shells above that have a principal value of 5 MHz or more in HSE06, and the mean is of the changes' sizes, in the principal value whose axis lies nearest to that of HSE06's largest. DD-PBE0 has nearly HSE06's share of exact exchange in this host, so their agreement is little test.", "DD-PBE0": {"overlap_of_the_atoms'_spins": 0.99, "shells_with_the_same_sign_of_a": "7 of 7", "same_strongest_shell": true, "mean_change_in_the_largest_principal_value_percent": 4}, "r²SCAN": {"overlap_of_the_atoms'_spins": 0.97, "shells_with_the_same_sign_of_a": "7 of 7", "same_strongest_shell": true, "mean_change_in_the_largest_principal_value_percent": 12}, "PBEsol": {"overlap_of_the_atoms'_spins": 0.91, "shells_with_the_same_sign_of_a": "7 of 7", "same_strongest_shell": true, "mean_change_in_the_largest_principal_value_percent": 18}}, "host_crystal": {"space_group": "P2_1/c", "primitive_cell_Å": ["5.1534 0.0000 -0.0098", "0.0000 5.2249 0.0000", "-0.8617 0.0000 5.2606"], "supercell_matrix": [[-1, -2, -1], [1, -2, 1], [-2, 1, 1]], "nearest_image_Å": 12.5}, "run_times": ["a rough start in PBEsol or PBEsol+U, an HSE06 relaxation, and the couplings in HSE06 and then in the three other methods, in VASP (144 atoms): 7,700 s on 16 vCPUs (AMD EPYC)."]}